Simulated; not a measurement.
{"formula": "La2ZrS5", "space_group": "Pnma", "property": "the gap in a hybrid made for molecules, with unscreened exchange at long range", "method": {"name": "a long-range corrected hybrid, starting from the crystal as relaxed in r²SCAN", "program": "dft", "settings": {"hybrid": "LC-wPBE"}, "run_in": "LC-ωPBE", "as_run": ["The DFT code calculated the crystal as relaxed in r²SCAN, with no atom moved, in LC-ωPBE, which has no exact exchange at short range and 100% at long range, on PBE."], "in_general": "CAM-B3LYP (Yanai et al., 2004) and LC-ωPBE (Vydrov and Scuseria, 2006) lack a crystal's screening. Spin–orbit coupling and zero-point motion are left out. Allowing for those, in our tests CAM-B3LYP's gaps were 1 to 3 eV too wide in semiconductors and main-group oxides, and LC-ωPBE's 4 to 5, reaching 5 and 7 with partly filled d shells. CAM-B3LYP was within about 1 eV in alkali halides and alkaline-earth fluorides. The DFT code gives the levels and the moments. Our own scripts find the band edges, taking levels between the k-mesh's points from a like hybrid of shorter range."}, "notes": ["The DFT code calculated the crystal as relaxed in r²SCAN, with no atom moved, in LC-ωPBE, which has no exact exchange at short range and 100% at long range, on PBE."], "structure": {"cell": {"a": 11.599, "b": 8.224, "c": 7.445}, "sites": [["La", "8d", 0.1724, 0.0013, 0.0529], ["Zr", "4c", 0.0093, 0.25, 0.5729], ["S", "4c", 0.0046, 0.25, 0.9417], ["S", "4c", 0.19, 0.25, 0.3576], ["S", "4c", 0.2932, 0.25, 0.8368], ["S", "8d", 0.0762, 0.5339, 0.6739]], "relaxed_in": "r²SCAN", "starting_structure": "a measured one from the Crystallography Open Database"}, "values": {"band_gap_by_LC-ωPBE_in_eV": 6.52}, "notes_on_the_results": {"notes": ["Band gap (LC-ωPBE): 6.52 eV, direct, at Γ. r²SCAN's own gap is 1.42 eV, and direct."]}, "run_times": {"this_calculation": ["LC-ωPBE single point (32 atoms, 18 k-points): 12 min on 32 vCPUs (AMD EPYC).", "The DFT code, double-range-separated hybrid single point with band energies (32 atoms, 18 k-points, bands at 1 k-point): 7.6 min on 32 vCPUs (AMD EPYC).", "Together these used 10 vCPU-hours."]}}